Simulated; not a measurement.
{"formula": "LaYAsS", "space_group": "R3m", "property": "relaxed structure and formation energy", "method": {"name": "r²SCAN+rVV10", "program": "dft"}, "notes": ["A learned potential took the relaxation's first steps, and DFT finished it. No distortion of lower symmetry was looked for, except any that an order of spins or orbitals brings, so the crystal may be unstable against one.", "The hull is built from a list of measured and predicted phases of these elements, in the same method. Most of those were relaxed by a learned potential and then loosely by DFT, which in a few left the potential's cell as it was.", "In our tests the cohesive energies of 22 transition metals missed by 0.4 eV per atom on average, and a compound carries its elements' errors in proportion.", "The states at the Fermi level are averaged over about 0.1 eV.", "Our list of phases has no other structure of this formula, so none was compared."], "values": {"formation_energy_eV_per_atom": -2.132, "energy_above_hull_meV_per_atom": 27, "cohesive_energy_eV_per_atom": 5.81, "band_gap_eV": 0.0, "states_at_fermi_level_per_eV_per_atom": 0.33, "unenhanced_sommerfeld_coefficient_mJ_per_K2_per_mol_of_atoms": 0.78, "density_g_per_cm3": 5.57, "volume_Å3_per_atom": 24.94, "magnetic_order": "none", "dimensions_of_bonding": 3, "is_polar": true, "nearest_neighbours_Å": {"Y–S": 2.85, "Y–As": 2.87, "La–S": 2.99}, "neighbours": {"La": "3 S at 2.99 Å and 3 As at 2.99 Å [LaS₃As₃ octahedron]", "Y": "3 S at 2.85 Å and 3 As at 2.87 Å [YS₃As₃ octahedron]", "As": "3 Y at 2.87 Å and 3 La at 2.99 Å", "S": "3 Y at 2.85 Å and 3 La at 2.99 Å"}, "lowest_mixture_of_other_formulas": [{"formula": "Y6As5S", "space_group": "C2/m", "share_of_atoms": 0.5, "formation_energy_eV_per_atom": -1.947, "structure_is_from": "Alexandria"}, {"formula": "LaS", "space_group": "Fm-3m", "share_of_atoms": 0.25, "formation_energy_eV_per_atom": -2.466, "structure_is_from": "the Materials Project"}, {"formula": "La3AsS2", "space_group": "Immm", "share_of_atoms": 0.25, "formation_energy_eV_per_atom": -2.275, "structure_is_from": "Alexandria"}], "energy_above_that_mixture_meV_per_atom": 27}, "structure": {"cell": {"a": 4.133, "c": 20.227}, "sites": [["La", "3a", 0, 0, 0], ["Y", "3a", 0, 0, 0.4992], ["As", "3a", 0, 0, 0.2444], ["S", "3a", 0, 0, 0.7554]], "relaxed_in": "r²SCAN+rVV10", "before_relaxation": {"source": "a calculated one from the Alexandria database", "space_group": "R3m", "cell": {"a": 4.154, "c": 20.282}, "sites": [["La", "3a", 0, 0, 0], ["Y", "3a", 0, 0, 0.4986], ["As", "3a", 0, 0, 0.2445], ["S", "3a", 0, 0, 0.7546]]}}, "notes_on_the_results": {"notes": ["Through its 3 As and 3 S, La shares edges with 6 La and 6 Y, and corners with 6 Y. Through its 3 As and 3 S, Y shares edges with 6 La and 6 Y, and corners with 6 La.", "The formation energy is relative to double hcp La, hcp Y (ferromagnetic in r²SCAN+rVV10, unlike the real metal; the moments lower that metal by about 40 meV per Y atom), grey As and orthorhombic S₈.", "No lower state came from starting with parallel or opposed spins."], "on_the_method": {"known_error": "On compounds with a large volume per atom in our tests, it missed measured formation enthalpies by 0.06 eV per atom and volumes by 1.7% on average. Its competing phases and elements may have used any of our builds. Put on one zero, their energies agreed within 0.13 meV per atom in nine of ten, but about one magnetic run in fifty ended in another state."}}, "run_times": {"relaxation_and_ground_state": ["The learned potential PET-MAD, first guess at the structure, which DFT may not use (4 atoms): 17 s on 4 vCPUs (AMD EPYC).", "r²SCAN+rVV10 single point, 6 runs: from 7 s (4 atoms, 392 k-points, light settings) to 15 s (8 atoms, 196 k-points, spin-polarised, light settings) on 4 vCPUs (AMD EPYC), summing to 63 s.", "r²SCAN+rVV10 single point, 2 runs (8 atoms, 196 k-points, spin-polarised, light settings): 11 to 16 s each on 16 vCPUs (AMD EPYC).", "r²SCAN+rVV10 relaxation (4 atoms, 392 k-points, 5 steps): 14 s on 4 vCPUs (AMD EPYC).", "r²SCAN+rVV10 relaxation (4 atoms, 2,048 k-points, 5 steps): 17 s on 16 vCPUs (AMD EPYC).", "r²SCAN+rVV10 single point with band energies (4 atoms, 500 k-points, bands at 213 k-points): 14 s on 4 vCPUs (AMD EPYC).", "Together these used 19 vCPU-minutes."]}}